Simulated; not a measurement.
{"formula": "Ru2IrO6", "space_group": "P321", "property": "electric field gradients and quadrupole couplings", "method": {"name": "r²SCAN", "program": "dft", "known_error": "These runs use the DFT code's usual PAW data, as the ground state did."}, "notes": ["The gradients are for atoms at rest. Vzz is the tensor's principal value of largest size. A coupling is the size of eQVzz/h, for the isotope's tabulated quadrupole moment Q (Stone, IAEA, INDC(NDS)-0833, 2021). A site's number counts its element's sites in the structure's order.", "Spin–orbit coupling is left out, which can move the gradients at and beside Ir. In our tests it moved some heavy elements' by next to nothing, and Bi's in Bi₂Se₃ by over half.", "The gradients are those of the magnetic state, whose order, uneven filling of the orbitals or slight distortion can give a site a gradient or an asymmetry that the structure's symmetry forbids. Where it makes a site's atoms differ, the largest is given. An NQR line leaves out the hyperfine field of that order, which would split it.", "The gradient at Ru depends on how its open d shell is filled, which spin–orbit coupling, left out here, can change. In our tests on four salts of Fe with nearly degenerate d orbitals, the splittings were mostly 1.6 to 3 times too large.", "The remaining notes are on the crystal's structure and ground state.", "Without a U, r²SCAN can turn an insulating oxide or halide with moments into a metal.", "The magnetic orders were compared without spin–orbit coupling, which is strong on Ru, and can change which is lowest.", "r²SCAN can give a metal moments that are too large, or that the real one lacks, and can choose the wrong order."], "values": {"sites": {"Ru1": {"Vzz_1e21_V_per_m2": 14.0, "asymmetry": 0.18, "isotope": "101Ru", "quadrupole_coupling_size_MHz": 156, "highest_NQR_line_MHz": 46.6}, "Ru2": {"Vzz_1e21_V_per_m2": -4.1, "asymmetry": 0.71, "isotope": "101Ru", "quadrupole_coupling_size_MHz": 45.6, "highest_NQR_line_MHz": 12.7}, "Ir1": {"Vzz_1e21_V_per_m2": 12.0, "asymmetry": 0.0, "Vzz_axis": "along c", "isotope": "191Ir", "quadrupole_coupling_size_MHz": 236, "highest_NQR_line_MHz": 118}, "Ir2": {"Vzz_1e21_V_per_m2": 9.38, "asymmetry": 0.0, "Vzz_axis": "along c", "isotope": "191Ir", "quadrupole_coupling_size_MHz": 185, "highest_NQR_line_MHz": 92.5}, "O1": {"Vzz_1e21_V_per_m2": -6.61, "asymmetry": 0.45, "isotope": "17O", "quadrupole_coupling_size_MHz": 4.09, "highest_NQR_line_MHz": 1.18}, "O2": {"Vzz_1e21_V_per_m2": -7.17, "asymmetry": 0.51, "isotope": "17O", "quadrupole_coupling_size_MHz": 4.44, "highest_NQR_line_MHz": 1.27}, "O3": {"Vzz_1e21_V_per_m2": -6.77, "asymmetry": 0.48, "isotope": "17O", "quadrupole_coupling_size_MHz": 4.19, "highest_NQR_line_MHz": 1.21}}}, "structure": {"cell": {"a": 8.675, "c": 4.314}, "sites": [["Ru", "3e", 0.3511, 0, 0], ["Ru", "3f", 0.6851, 0, 0.5], ["Ir", "1a", 0, 0, 0], ["Ir", "2d", "1/3", "2/3", 0.4932], ["O", "6g", 0.105, 0.2252, 0.2336], ["O", "6g", 0.1104, 0.5715, 0.2478], ["O", "6g", 0.2125, 0.4404, 0.7322]], "relaxed_in": "r²SCAN", "starting_structure": "a calculated one from the Alexandria database"}, "ground_state": {"method": "r²SCAN", "program": "dft", "energy_above_hull_meV_per_atom": 93, "magnetic_order": "ferrimagnetic"}, "notes_on_the_results": {"notes": ["By Löwdin's projections in the DFT code, Ir1's d orbitals hold 7.05 electrons, and dxy + dx²−y² − (dxz + dyz)/2 − dz² is −0.06, with z along the axis of Vzz; Ir2's d orbitals hold 7.06 electrons, and dxy + dx²−y² − (dxz + dyz)/2 − dz² is −0.02, with z along the axis of Vzz. These counts move charge from anions to cations, so they compare only between sites with like neighbours, and to about 0.03 electron. A positive imbalance makes Vzz more positive, but uneven p orbitals, which aren't counted, often outweigh it.", "The gradient at Ir1 and Ir2 is less sure than the known error says.", "At Ru1, Ru2, O1, O2 and O3, a coarser mesh of k-points may change the gradient by up to a quarter, or by 0.04 × 10²¹ V/m² where it is small.", "The remaining notes are on the crystal's structure and ground state.", "Another structure of this formula, one from our own calculations in space group P4_2/mnm, lies 93 meV per atom below the crystal.", "Spin–orbit coupling takes the ground state's density of states at the Fermi level from 0.36 to 0.46 per eV per atom."]}, "run_times": {"this_property": ["r²SCAN single point with electric field gradients (27 atoms, 360 k-points, spin-polarised): 3.4 min on 16 vCPUs (Intel Xeon).", "r²SCAN single point with electric field gradients on a coarser k-mesh as a check (27 atoms, 250 k-points, spin-polarised): 3.3 min on 4 vCPUs (Intel Xeon).", "r²SCAN single point (27 atoms, 360 k-points, spin-polarised): 2.7 min on 16 vCPUs (AMD EPYC).", "Together these used 1.8 vCPU-hours."]}}